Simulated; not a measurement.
{"formula": "La3Mg2Pd3", "space_group": "P6_3/mcm", "property": "Bader charges", "method": {"name": "r²SCAN, with Bader's analysis of the density", "program": "our DFT code", "known_error": "In our tests on over 100 crystals, our DFT code's and VASP's mean charges of an element differed by 0.01 e in the median, and by about 0.3 e at most, in perchlorates, where our DFT code's match a calculation with all the electrons."}, "notes": ["A Bader charge is not an oxidation state: in a salt it's usually smaller, and in an alloy it also counts how the atoms share the space.", "Our own script averages the atoms' charges, and gives any maximum of the density on a bond between two like atoms of a non-metal or metalloid to those atoms.", "Electrons between the atoms, as in an electride, count as an atom's unless the density has a maximum there."], "values": {"mean_charges_e": {"La": 1.16, "Mg": 1.37, "Pd": -2.03}, "mean_basin_volumes_Å3": {"La": 26.0, "Mg": 8.1, "Pd": 32.9}, "electrons_outside_the_atoms_per_formula_unit": 0.13}, "structure": {"cell": {"a": 8.653, "c": 6.008}, "sites": [["La", "6g", 0.2713, 0, 0.25], ["Mg", "4d", "1/3", "2/3", 0], ["Pd", "6g", 0.601, 0, 0.25]], "relaxed_in": "r²SCAN", "starting_structure": "a calculated one from the Alexandria database"}, "ground_state": {"method": "r²SCAN", "program": "our DFT code", "energy_above_hull_meV_per_atom": 48, "magnetic_order": "none"}, "notes_on_the_results": {"notes": ["The density has maxima away from the nuclei, whose 0.13 electrons per formula unit belong to no atom."]}, "run_times": {"this_property": ["Our DFT code, r²SCAN single point with Bader charges (16 atoms, 288 k-points): 35 s on 4 vCPUs (AMD EPYC)."]}}